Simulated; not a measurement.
{"formula": "Pd4SnAs", "space_group": "Pnma", "property": "electric field gradients and quadrupole couplings", "method": {"name": "r²SCAN", "program": "dft", "known_error": "In our tests on 74 crystals, 83 quadrupole couplings of various elements lay typically 10% from the measured ones, and within 25% four times in five, though small ones can be far off."}, "notes": ["The gradients are for atoms at rest. Vzz is the tensor's principal value of largest size. A coupling is the size of eQVzz/h, for the isotope's tabulated quadrupole moment Q (Stone, IAEA, INDC(NDS)-0833, 2021). A site's number counts its element's sites in the structure's order.", "Spin–orbit coupling is left out, which can move the gradients at and beside Sn. In our tests it moved some heavy elements' by next to nothing, and Bi's in Bi₂Se₃ by over half."], "caution": "Some of these results are doubtful; see the notes after them.", "structure": {"cell": {"a": 6.995, "b": 3.301, "c": 16.888}, "sites": [["Pd", "4c", 0.0146, 0.25, 0.2099], ["Pd", "4c", 0.0434, 0.25, 0.9324], ["Pd", "4c", 0.1011, 0.25, 0.4405], ["Pd", "4c", 0.1646, 0.25, 0.6594], ["Sn", "4c", 0.2924, 0.25, 0.8122], ["As", "4c", 0.2403, 0.25, 0.055]], "relaxed_in": "r²SCAN", "starting_structure": "a calculated one from the Alexandria database"}, "values": {"sites": {"Pd1": {"Vzz_1e21_V_per_m2": null}, "Pd2": {"Vzz_1e21_V_per_m2": null}, "Pd3": {"Vzz_1e21_V_per_m2": null}, "Pd4": {"Vzz_1e21_V_per_m2": null}, "Sn": {"Vzz_1e21_V_per_m2": 12.9, "asymmetry": 0.41}, "As": {"Vzz_1e21_V_per_m2": -6.45, "asymmetry": 0.36, "Vzz_axis": "at 21° to its shortest bond (to Pd)", "isotope": "75As", "quadrupole_coupling_size_MHz": 48.5, "highest_NQR_line_MHz": 24.8}}}, "ground_state": {"method": "r²SCAN", "program": "dft", "energy_above_hull_meV_per_atom": 19, "magnetic_order": "none"}, "notes_on_the_results": {"notes": ["In 10²¹ V/m², Vzz comes out as +3.0 (asymmetry 0.49) at Pd1, +2.66 (asymmetry 0.57) at Pd2, +1.41 (asymmetry 0.12) at Pd3 and +2.4 (asymmetry 0.98) at Pd4. That isn't given as a value, since it's what is left of large parts that cancel, on which our codes have disagreed.", "By Löwdin's projections, As's p orbital along the axis of Vzz holds 1.21 electrons, and the two across it 1.14 each on average. These counts move charge from anions to cations, so they compare only between sites with like neighbours, and to about 0.03 electron. In our tests an imbalance of under 0.2 electron followed the gradient poorly.", "At Sn, a coarser mesh of k-points may change the gradient by up to a quarter, or by 0.04 × 10²¹ V/m² where it is small.", "Where the asymmetry is near 1, Vzz's sign and axis say little."]}, "run_times": {"this_property": ["r²SCAN single point with electric field gradients, 2 runs (24 atoms): 37 s (504 k-points) and 51 s (220 k-points) on 16 vCPUs.", "r²SCAN single point (24 atoms, 220 k-points): 56 s on 16 vCPUs (Intel Xeon).", "Together these used 38 vCPU-minutes."]}}